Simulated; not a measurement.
{"formula": "Ba2InSbSe5", "space_group": "Cmc2_1", "property": "relaxed structure and ground state", "method": {"name": "rev-vdW-DF2", "program": "VASP 6.6.1", "in_general": "The crystal is relaxed with density functional theory in VASP, a plane-wave PAW code, using rev-vdW-DF2, a nonlocal van der Waals functional, with spin. DFT starts from a learned potential's guess (PET-MAD or PET-OMat) where that lies near the starting structure, and from the starting structure too where the guess goes far. A few collinear magnetic orders are tried wherever a moment survives, and the relaxation keeps the starting symmetry unless such an order lowers it. All this is at 0 K, for perfectly ordered crystals, without zero-point energy, spin–orbit coupling or a Hubbard U. VASP gives the energies, forces and stresses, and our own optimiser moves the atoms and the cell, with the stress corrected for the finite cutoff."}, "structure": {"cell": {"a": 4.32, "b": 19.044, "c": 13.123}, "sites": [["Ba", "4a", 0, 0.1137, 0], ["Ba", "4a", 0, 0.1295, 0.3774], ["In", "4a", 0, 0.4399, 0.2417], ["Sb", "4a", 0, 0.2177, 0.6659], ["Se", "4a", 0, 0.0452, 0.6272], ["Se", "4a", 0, 0.2837, 0.023], ["Se", "4a", 0, 0.3098, 0.323], ["Se", "4a", 0, 0.3563, 0.6864], ["Se", "4a", 0, 0.4959, 0.9147]], "relaxed_in": "rev-vdW-DF2", "starting_structure": "a measured one from the Crystallography Open Database", "before_relaxation": {"space_group": "Cmc2_1", "cell": {"a": 4.305, "b": 18.968, "c": 13.034}, "sites": [["Ba", "4a", 0, 0.1133, 0], ["Ba", "4a", 0, 0.128, 0.3789], ["In", "4a", 0, 0.4389, 0.238], ["Sb", "4a", 0, 0.2205, 0.6642], ["Se", "4a", 0, 0.0442, 0.6281], ["Se", "4a", 0, 0.2834, 0.0225], ["Se", "4a", 0, 0.3099, 0.3173], ["Se", "4a", 0, 0.3561, 0.6868], ["Se", "4a", 0, 0.4982, 0.9101]]}}, "values": {"volume_Å3_per_atom": 29.99, "density_g_per_cm3": 5.57, "formation_energy_eV_per_atom": -1.223, "band_gap_eV": 0.72, "least_direct_gap_eV": 1.1, "magnetic_order": "none"}, "measured": ["Measured at 153 K: a = 4.305 Å, b = 18.968 Å and c = 13.034 Å (Hao et al., Journal of Solid State Chemistry, 2012; COD 1562734). The relaxed volume is 1.4% larger. In the measured cell, the relaxed fractional coordinates put every atom within 0.06 Å of its measured place."], "notes_on_the_results": {"notes": ["Relaxed Ba₂InSbSe₅: space group Cmc2_1, 18 atoms in the primitive cell, 29.99 Å³ per atom, 5.57 g/cm³", "Neighbours: Ba1 and Ba2 have 8 Se at 3.25 to 3.65 Å. In has 4 Se (1 at 2.58, 2 at 2.65 and 1 at 2.70 Å) [InSe₄ tetrahedron, angles 95 to 117°]. Sb has 6 Se at 2.65 to 3.32 Å [SbSe₆ octahedron, uneven bonds, angles 84 to 98°]. Se1 has 2 In at 2.65 Å (109° apart), 1 Sb at 3.32 Å and 2 Ba at 3.46 and 3.65 Å. Se2 has 2 Sb at 2.86 Å (98° apart) and 3 Ba (1 at 3.25 and 2 at 3.32 Å). Se3 has 1 In at 2.70 Å, 2 Sb at 3.03 Å and 3 Ba (2 at 3.49 and 1 at 3.51 Å). Se4 has 1 Sb at 2.65 Å and 4 Ba (2 at 3.31 and 2 at 3.32 Å). Se5 has 1 In at 2.58 Å and 4 Ba (2 at 3.26 and 2 at 3.31 Å). The shortest In–Sb distance is 3.83 Å.", "Formation energy: −1.223 eV per atom, from bcc Ba (space group Im-3m), tetragonal In (space group I4/mmm), rhombohedral Sb (space group R-3m) and trigonal Se (space group P3_121).", "Magnetism: no moments survive from a start with parallel spins.", "Band gap (rev-vdW-DF2): 0.72 eV, indirect, from a point near k = (0.27, 1, 0) to Γ. The least direct gap is 1.10 eV, at Γ. Here k is in the reciprocal axes of the conventional cell."]}, "run_times": {"this_calculation": ["VASP, rev-vdW-DF2 single point, 2 runs (18 atoms): 3.1 min (10 k-points, spin-polarised, light settings) and 3.9 min (81 k-points) on 32 vCPUs (AMD EPYC).", "The learned potential PET-OMat, finite-difference Hessian to precondition DFT's relaxation (18 atoms): 11 s on 4 vCPUs (AMD EPYC).", "VASP, rev-vdW-DF2 relaxation (18 atoms, 20 k-points, 4 steps): 7.0 min on 32 vCPUs (AMD EPYC).", "VASP, rev-vdW-DF2 single point with band energies (18 atoms, 81 k-points, bands at 81 k-points): 12 min on 32 vCPUs (AMD EPYC).", "Together these used 14 vCPU-hours."]}}